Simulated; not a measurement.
{"material": "amorphous SiO₂/largely crystalline HfO₂ with an oxide layer of 75% Dy and 25% Sn", "family": "dipole layers between amorphous silica and largely crystalline hafnia", "design": {"dopant": "Dy", "codopant": "Sn", "share": 25}, "added_cations_1e14_per_cm2": {"Dy": 5.44, "Sn": 1.81}, "method": "Learned potentials made this structure. NEP89 quenched the two films, and PET-MAD relaxed them, and then, with every mass set to 25 u, melted the middle of the stack at 5000 K, held it at 3200 K for 4.5 ps, cooled it to 1400 K in 9 ps and then to 100 K, and relaxed it. r²SCAN in our DFT code at 500 eV (PAW, Γ point, dipole correction) then relaxed it for up to 12 steps, towards 0.12 eV/Å. Atoms tagged 0 stayed where the potentials put them, and those tagged 2 moved as one body. The undoped stacks' and crystalline oxides' values were calculated beforehand in our DFT code, with the same PAW files. A threshold shift is the vacuum step of a blank, which is the same stack with a layer of HfO₂, less this stack's. The learned potential is poor for open 4f shells, so it melted Y in place of Dy, and only the DFT relaxation tells the two apart. There Dy is trivalent, with its 4f electrons held in the core, so their levels are left out of the gap.", "check_against_measurements": "This method missed its check: for six elements, differences between mean shifts were 0.32 V off, where 0.25 was allowed and predicting no change gives 0.44. That supports a large change's direction, and not its size. The other quantities are unchecked. Measured with Dy alone, in other stacks: about −0.25 V from a 1 nm cap, of which an unknown share reached the interface (Van Elshocht et al., Journal of Vacuum Science and Technology B 27, 209, 2009). No measured shift was compared for Sn.", "limits": "There is no silicon channel, gate metal or fixed charge, and the layer was put at the interface by hand. The potentials have no explicit long-range electrostatics. PET-MAD's energies favour large dipoles more than r²SCAN's do, so it probably exaggerates differences between layers. The slab's free faces can set its gap. The melt's height is fixed by an assumed volume for each oxide, which the added thickness mostly repeats.", "note": "This is one small glass. Its step scatters from glass to glass by 0.6 to 1.2 V, depending on the layer, so only the mean of many is a prediction. A state's shares are as our DFT code divides it among the atoms, and another division would give other shares.", "caution": "Some of these results are doubtful; see the notes after them.", "zero_of_the_shifts": "The blank only adds HfO₂ to HfO₂, which should shift nothing, yet its vacuum step lies 0.26 ± 0.05 V from that of the stack with no layer, for an unknown cause. So the zero of these shifts is unsure by about that much, and those from the blank were mostly more negative than the measured ones. This layer's mean shift is negative from the blank and positive from the stack with no layer, so the calculation doesn't show which way it moves a threshold.", "threshold_shift_of_all_cells_V": {"mean": -0.245, "standard_error": 0.073, "cells": 123, "mean_from_the_stack_with_no_layer": 0.01}, "r2SCAN": {"vacuum_step_hafnia_less_silica_eV": -1.61, "slab_gap_eV": 3.629, "highest_filled_state_shares": {"Si": 0.02, "O": 0.96, "Hf": 0.01, "Sn": 0.0, "Dy": 0.01}, "lowest_empty_state_shares": {"Si": 0.01, "O": 0.54, "Hf": 0.08, "Sn": 0.34, "Dy": 0.03}, "threshold_shift_V": 0.084, "largest_force_left_eV_per_angstrom": 0.392, "dopants": {"Dy": {"effective_coordination_number": 4.82, "oxygen_bond_angstrom": 2.231, "share_of_its_oxygens_on_Si": 0.61, "share_of_its_oxygens_on_Hf": 0.39}, "Sn": {"effective_coordination_number": 5.22, "oxygen_bond_angstrom": 2.055, "share_of_its_oxygens_on_Si": 0.55, "share_of_its_oxygens_on_Hf": 0.45}}, "Si_O_Si_bridges": 38, "oxygens_on_one_Si": 20, "O_O_bonds": 0}, "structure_from_the_learned_potentials": {"cell_angstrom": [10.5, 10.5, 29.0], "elements": "Si Si O O Si O Si O Si Si O O O O O O Si O O Si O O Si O O O O O Si O O O O Si O O Si Si O O Si O Si Si O O Si Si O O O O O O Si O O O O O O O Si O O Si O Si Si O O Si O O O Hf Hf O Hf Hf O Hf Hf O O O O O O Hf O O O O O O O O O Hf Hf O O O Hf Hf O O O Hf O O O O Hf O Hf O O Hf Hf O Hf Hf Hf Hf O O O O O Hf O Hf O O O O O Hf O O O Hf O O Sn O Dy Dy O Sn O O O O Dy Dy O Dy O Dy O O O", "tags": "101011110001111000100001101100000001100111100011101010011100011000010001112212221112122122111221222121121112122221211122121121211122221121211122111111111111111111111", "positions_angstrom": [[4.301, 1.761, 16.646], [3.743, 7.962, 6.07], [8.551, 0.002, 16.697], [6.683, 7.696, 7.965], [9.913, 4.981, 10.452], [1.303, 7.904, 9.391], [3.898, 1.284, 12.098], [2.722, 5.641, 9.115], [7.82, 4.75, 7.123], [2.595, 2.684, 7.4], [5.491, 1.182, 6.236], [2.815, 4.593, 12.732], [4.063, 0.077, 13.127], [6.449, 0.492, 14.578], [6.321, 9.816, 9.937], [7.615, 5.301, 8.642], [2.109, 6.927, 8.38], [10.08, 1.79, 8.236], [6.458, 6.714, 10.523], [6.416, 6.373, 8.85], [4.412, 10.348, 8.198], [3.906, 3.559, 7.719], [4.159, 0.345, 6.662], [6.999, 2.908, 13.538], [4.645, 2.7, 12.473], [9.396, 4.462, 6.96], [5.252, 5.274, 12.524], [4.38, 0.937, 10.593], [6.806, 7.455, 6.353], [1.114, 6.364, 7.248], [6.284, 1.548, 8.733], [2.072, 2.208, 8.836], [2.573, 7.153, 5.218], [4.028, 4.717, 8.84], [5.128, 5.672, 8.187], [0.394, 3.929, 9.711], [10.167, 7.793, 9.406], [6.64, 1.864, 7.168], [7.368, 5.939, 6.098], [6.579, 0.053, 18.401], [0.818, 1.679, 12.3], [0.055, 5.694, 11.818], [6.513, 2.113, 14.796], [9.496, 8.738, 6.425], [3.752, 9.564, 5.77], [1.523, 3.654, 6.726], [4.181, 4.16, 11.974], [0.546, 2.348, 9.412], [4.322, 4.186, 10.346], [0.493, 5.216, 5.03], [8.583, 4.243, 10.914], [6.892, 3.44, 6.89], [2.454, 5.744, 16.363], [9.544, 8.254, 7.986], [1.056, 6.641, 5.656], [9.78, 6.246, 9.48], [9.633, 8.549, 10.739], [0.172, 1.56, 10.784], [3.296, 7.754, 7.634], [2.926, 1.389, 6.509], [8.011, 1.134, 6.77], [0.235, 3.074, 13.035], [2.628, 7.039, 15.33], [10.473, 7.84, 5.473], [5.292, 7.533, 5.738], [9.605, 1.288, 6.742], [10.063, 10.273, 6.36], [5.329, 0.418, 9.406], [0.107, 3.94, 6.022], [7.954, 8.522, 5.883], [10.096, 2.412, 5.634], [6.212, 6.528, 12.247], [8.661, 5.839, 19.68], [6.003, 9.207, 20.444], [2.04, 3.958, 22.153], [8.759, 0.457, 23.535], [7.11, 5.701, 18.177], [4.758, 7.463, 21.959], [3.512, 0.459, 23.544], [6.173, 2.209, 22.434], [1.086, 0.553, 18.392], [8.364, 6.669, 15.214], [9.577, 3.891, 19.74], [10.01, 3.962, 21.948], [0.618, 2.257, 20.353], [10.009, 0.46, 21.952], [4.808, 2.213, 23.911], [5.312, 2.125, 17.928], [4.758, 0.463, 21.956], [0.926, 5.709, 22.434], [5.779, 5.672, 20.215], [3.166, 7.038, 18.891], [5.013, 2.637, 15.376], [10.007, 7.461, 21.949], [2.039, 7.461, 22.154], [0.574, 0.321, 13.12], [10.057, 2.212, 23.909], [7.617, 9.21, 23.958], [7.616, 5.705, 23.963], [5.071, 0.472, 19.788], [6.173, 9.209, 22.436], [2.916, 2.523, 16.947], [8.918, 1.792, 19.275], [2.366, 2.21, 23.97], [4.82, 7.648, 19.824], [7.445, 1.834, 17.878], [0.463, 3.951, 18.298], [2.367, 9.21, 23.969], [8.94, 9.172, 19.227], [3.511, 7.46, 23.546], [7.288, 0.459, 22.143], [4.758, 3.967, 21.959], [2.038, 0.46, 22.156], [9.501, 8.305, 14.703], [0.926, 2.209, 22.438], [6.882, 5.503, 16.02], [1.778, 5.69, 18.404], [6.958, 8.503, 15.6], [10.058, 9.206, 23.909], [8.762, 7.456, 23.535], [4.84, 3.778, 19.679], [7.615, 2.207, 23.958], [10.19, 0.329, 19.83], [9.969, 7.42, 19.806], [0.925, 9.209, 22.437], [7.589, 8.937, 17.703], [7.289, 3.96, 22.144], [0.622, 7.367, 18.174], [8.504, 7.052, 17.254], [0.766, 9.106, 20.321], [7.285, 7.457, 22.151], [3.511, 3.959, 23.545], [10.057, 5.707, 23.906], [8.761, 3.957, 23.534], [7.835, 3.813, 18.507], [4.214, 0.204, 16.353], [4.808, 5.71, 23.92], [5.25, 4.789, 17.917], [2.365, 5.71, 23.965], [1.952, 2.43, 18.744], [3.822, 9.488, 19.263], [0.694, 5.731, 20.265], [4.81, 9.212, 23.915], [6.171, 5.707, 22.442], [6.144, 7.58, 18.301], [7.589, 6.219, 13.118], [1.013, 5.034, 13.397], [2.503, 8.524, 15.934], [0.063, 8.817, 12.848], [2.12, 9.064, 18.049], [2.928, 4.254, 19.268], [8.187, 9.931, 14.812], [8.521, 9.89, 12.882], [6.11, 2.256, 20.327], [7.538, 2.406, 16.012], [3.54, 1.882, 19.804], [7.449, 8.913, 11.289], [4.76, 9.292, 14.679], [5.85, 8.042, 12.655], [4.781, 4.974, 15.838], [2.38, 1.839, 12.012], [8.563, 4.113, 12.979], [9.769, 5.31, 14.552], [1.604, 6.883, 14.033], [4.206, 6.922, 14.906]]}, "structure_after_r2SCAN": {"cell_angstrom": [10.5, 10.5, 29.0], "elements": "Si Si O O Si O Si O Si Si O O O O O O Si O O Si O O Si O O O O O Si O O O O Si O O Si Si O O Si O Si Si O O Si Si O O O O O O Si O O O O O O O Si O O Si O Si Si O O Si O O O Hf Hf O Hf Hf O Hf Hf O O O O O O Hf O O O O O O O O O Hf Hf O O O Hf Hf O O O Hf O O O O Hf O Hf O O Hf Hf O Hf Hf Hf Hf O O O O O Hf O Hf O O O O O Hf O O O Hf O O Sn O Dy Dy O Sn O O O O Dy Dy O Dy O Dy O O O", "tags": "101011110001111000100001101100000001100111100011101010011100011000010001112212221112122122111221222121121112122221211122121121211122221121211122111111111111111111111", "positions_angstrom": [[4.349, 1.495, 15.954], [3.743, 7.962, 6.07], [8.726, -0.364, 16.845], [6.683, 7.696, 7.965], [9.947, 4.918, 10.442], [1.296, 7.89, 9.394], [3.961, 1.236, 11.979], [2.718, 5.632, 9.116], [7.82, 4.75, 7.123], [2.595, 2.684, 7.4], [5.491, 1.182, 6.236], [3.186, 4.482, 12.949], [4.153, -0.018, 12.931], [6.592, 0.001, 14.219], [6.328, 9.861, 10.058], [7.615, 5.301, 8.642], [2.109, 6.927, 8.38], [10.08, 1.79, 8.236], [6.503, 6.681, 10.489], [6.416, 6.373, 8.85], [4.412, 10.348, 8.198], [3.906, 3.559, 7.719], [4.159, 0.345, 6.662], [7.39, 2.302, 13.033], [4.864, 2.578, 12.284], [9.396, 4.462, 6.96], [5.611, 5.064, 12.522], [4.289, 0.942, 10.448], [6.806, 7.455, 6.353], [1.114, 6.364, 7.248], [6.284, 1.548, 8.733], [2.072, 2.208, 8.836], [2.573, 7.153, 5.218], [4.028, 4.717, 8.84], [5.128, 5.672, 8.187], [0.369, 3.894, 9.613], [10.158, 7.768, 9.401], [6.64, 1.864, 7.168], [7.368, 5.939, 6.098], [6.284, -0.352, 17.531], [0.962, 1.596, 12.282], [0.233, 5.448, 11.775], [6.741, 1.62, 14.293], [9.496, 8.738, 6.425], [3.752, 9.564, 5.77], [1.523, 3.654, 6.726], [4.4, 4.064, 11.933], [0.556, 2.318, 9.405], [4.383, 4.24, 10.338], [0.493, 5.216, 5.03], [8.621, 4.186, 10.936], [6.892, 3.44, 6.89], [2.309, 5.362, 15.392], [9.544, 8.254, 7.986], [1.056, 6.641, 5.656], [9.772, 6.23, 9.535], [9.656, 8.544, 10.732], [0.256, 1.518, 10.788], [3.296, 7.754, 7.634], [2.926, 1.389, 6.509], [8.011, 1.134, 6.77], [0.37, 2.949, 13.073], [2.764, 6.849, 14.707], [10.473, 7.84, 5.473], [5.292, 7.533, 5.738], [9.605, 1.288, 6.742], [10.063, 10.273, 6.36], [5.345, 0.402, 9.387], [0.107, 3.94, 6.022], [7.954, 8.522, 5.883], [10.096, 2.412, 5.634], [6.442, 6.436, 12.153], [8.626, 5.208, 19.142], [6.121, 8.562, 19.448], [2.122, 3.348, 21.268], [8.842, -0.153, 22.65], [7.077, 5.162, 17.576], [4.84, 6.852, 21.074], [3.595, -0.151, 22.659], [6.256, 1.598, 21.549], [1.004, 0.037, 17.477], [8.586, 6.539, 15.008], [9.62, 3.373, 18.994], [10.092, 3.351, 21.063], [0.694, 1.671, 19.473], [10.091, -0.15, 21.067], [4.891, 1.602, 23.026], [5.318, 1.887, 17.234], [4.841, -0.148, 21.071], [1.008, 5.099, 21.549], [5.793, 5.079, 19.4], [3.114, 6.434, 17.984], [5.265, 2.248, 14.766], [10.09, 6.85, 21.064], [2.121, 6.851, 21.269], [0.87, 0.206, 13.061], [10.139, 1.601, 23.024], [7.699, 8.6, 23.073], [7.698, 5.095, 23.078], [4.876, -0.064, 18.964], [6.256, 8.599, 21.551], [2.956, 2.292, 16.067], [8.813, 1.368, 18.921], [2.448, 1.599, 23.085], [4.691, 7.014, 19.008], [7.408, 1.363, 17.472], [0.42, 3.37, 17.406], [2.449, 8.6, 23.084], [8.802, 8.607, 18.974], [3.593, 6.849, 22.661], [7.37, -0.151, 21.258], [4.841, 3.356, 21.074], [2.121, -0.151, 21.271], [9.8, 8.166, 14.682], [1.008, 1.598, 21.553], [7.102, 5.134, 15.428], [1.71, 5.105, 17.508], [7.191, 8.235, 15.442], [10.14, 8.595, 23.024], [8.844, 6.845, 22.65], [4.758, 3.241, 18.804], [7.697, 1.596, 23.072], [10.091, -0.219, 18.923], [9.873, 6.815, 18.93], [1.007, 8.598, 21.552], [7.329, 8.465, 17.619], [7.371, 3.349, 21.259], [0.593, 6.792, 17.326], [8.53, 6.684, 17.118], [0.781, 8.568, 19.409], [7.367, 6.847, 21.266], [3.593, 3.349, 22.66], [10.14, 5.096, 23.021], [8.844, 3.346, 22.648], [7.884, 3.33, 17.77], [4.187, -0.084, 15.967], [4.89, 5.1, 23.035], [5.204, 4.37, 17.112], [2.448, 5.1, 23.08], [1.865, 1.878, 17.786], [3.687, 8.827, 18.783], [0.684, 5.127, 19.367], [4.892, 8.601, 23.03], [6.254, 5.096, 21.557], [5.965, 6.971, 17.493], [7.874, 6.223, 12.947], [1.224, 4.863, 13.379], [2.617, 8.277, 15.399], [0.299, 8.714, 12.752], [2.019, 8.527, 17.46], [2.866, 3.705, 18.452], [8.439, 9.739, 14.874], [8.827, 9.799, 12.953], [6.105, 1.633, 19.46], [7.786, 1.764, 15.538], [3.45, 1.313, 18.891], [7.554, 9.008, 11.402], [4.879, 9.039, 14.354], [5.996, 7.914, 12.616], [4.946, 4.652, 15.006], [2.503, 1.925, 11.983], [8.697, 3.948, 12.982], [10.01, 5.206, 14.489], [1.786, 6.887, 13.395], [4.372, 6.713, 14.516]]}, "notes_on_the_results": {"known_limit": "Where our DFT code holds a lanthanide's 4f shell in the core, it uses pslibrary's PAW files with an added f projector. That projector was set by agreement with VASP, so a repeat in VASP isn't wholly independent. "}, "run_times": ["melt and quench of 2 cells with the learned potential PET-MAD, 64 runs (165 atoms): 2,145 to 5,283 s each on 4 vCPUs (AMD EPYC, Intel Xeon).", "r²SCAN relaxation in our DFT code, 126 runs (165 atoms): 118 to 1,327 s each on 16 vCPUs (AMD EPYC, Intel Xeon).", "HSE06 single point in our DFT code, 4 runs (165 atoms): 868 to 1,175 s each on 16 vCPUs (AMD EPYC, Intel Xeon)."]}